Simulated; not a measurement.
{"property": "hyperfine couplings of a paramagnetic defect, as ESR and ENDOR would see them", "host": "germanium", "formula": "Ge", "defect": "N on a site of Ge next to Sn on a site of Ge", "symbol": "N_Ge–Sn_Ge", "charge": 0, "spin_S": "1/2", "method": "Every coupling is calculated by DFT, and not measured, in the plane-wave PAW program VASP 6.6.1 (a patched build), with the tensors as in Szász, Hornos, Marsman and Gali (Phys. Rev. B 88, 075202). Each is under its method's name: the screened hybrid HSE06; DD-PBE0, an unscreened hybrid with a share of 1/ε∞ = 0.065 of exact exchange (with ε∞ from HSE06 in our DFT code); the meta-GGA r²SCAN; or the GGA PBEsol. With less exact exchange a trapped carrier tends to spread further. The cell has 216 sites, on the measured lattice (at 298 K, doi:10.1107/S0021889875010965), with one mean-value k-point, a cutoff of 400 eV and the PAW files Ge_GW, N and Sn_d_GW. The starting structure and the spin came from an earlier search over sites, shapes and spins, in r²SCAN and HSE06 in our DFT code. HSE06 relaxed it at that spin, aiming at forces under 0.05 eV/Å. Each method was then made self-consistent at that one structure and spin, from HSE06's orbitals. To show the one k-point's error, which is probably smaller in the hybrids, PBEsol was also run on a 2×2×2 Monkhorst–Pack mesh. The contact term includes VASP's perturbative term for the core's polarisation at N, which VASP finds with a GGA's potential in every method. It leaves out the frozen core's polarisation at Ge and Sn. No quadrupole coupling is given for Ge, as the field gradient there depends too much on the PAW file or on spin–orbit coupling. The calculation is scalar-relativistic, with no spin–orbit coupling, and so has no g shift and no orbital term. It has no vibrations either. Nuclear spins, moments and abundances are from EasySpin's table, after Stone (IAEA INDC(NDS)-0658 and 0650).", "lab_check": "For nuclei other than transition-metal guests' own, the method passed its check against 73 measured couplings of 45 centres: HSE06's median error in a coupling's size was 7%, with 65 within 30%. DD-PBE0's was 7%, r²SCAN's 10% and PBEsol's 19%. HSE06's median error in 16 measured quadrupole couplings' sizes was 8%, and 58 of 71 centres had the point group of their source's model. Signs weren't checked, and many of the measured values were read from abstracts or from others' tables. Another 8 measured centres have no finished calculation.", "known_error": "In tests in HSE06 on a few centres, the largest coupling of the atom with the most spin changed by up to 7% in a cell twice as large (5 centres, in SiC, AlN, Si₃N₄ and HfO₂), by up to 3% with a higher cutoff and finer grids (9 centres), and by under 1% when relaxed further (10). In the first two of those tests, weaker couplings changed by up to 11% and 6%. All of those were at the Γ point. For five more centres in smaller cells of InGaZnO₄, In₂O₃ and ZnO, three of them at a mean-value point, the higher cutoff and finer grids changed none by over 4%. In narrower gaps the spin reaches further, and the errors are larger: for Se⁺ in Si, in PBEsol, 512 sites on a mesh changed the nearest Si's coupling by about 20%, and a weaker one by over a factor of two. Each PAW file was tested on a few small radicals or free ions, against all-electron X2C in PySCF in the same functional, with the coupling's operator by our own code. Each isotope below has VASP's error in a for the worst test with s-like spin, and for the worst with pure p or d spin, whose a comes from polarisation alone, where there was such a test. Those errors are percentages of the all-electron HSE06 value, and a positive one lies on the side away from zero. With p or d spin, much of r²SCAN's and PBEsol's difference from HSE06 in a is this error in the core's treatment, so b and the atoms' spins compare the functionals more fairly. The field gradients weren't tested in that way. Quadrupole couplings of B, Zn, Ga, Ge and In may be somewhat off. Searching 61 defects again, with three times the random moves, found a lower state at 7 of their 183 stable charges (4%).", "definitions": "Couplings are for H = S·A·I, with the state's whole spin S, and include the sign of the isotope's magnetic moment. The isotropic part a is the contact term. The axial part b is half of the dipolar principal value of largest size, so an axial tensor has a + 2b along its axis and a − b across it. At g = 2, 28.0 MHz splits a line by 1 mT. Vzz is the electric field gradient's principal value of largest size, and η is |Vxx − Vyy|/|Vzz|. In the methods other than HSE06, b and Vzz are from the principal values whose axes lie nearest to HSE06's. An atom's spin is the net spin, in electrons, of all the space that is nearer to it than to any other atom, so a vacancy's is shared among its neighbours. The parts by angular momentum are those within its PAW sphere, which misses much of a diffuse orbital and can take in some of a neighbour's. Places are in Å from the defect's middle. They and the axes are in the Cartesian frame of the primitive cell below. A small v is a vacancy.", "notes": ["In HSE06 23% of the net spin lies on the half of the cell's atoms that are furthest from the defect and from its main spins, so its couplings probably depend on the cell's size.", "In PBEsol the largest coupling of the atom with the most spin differs between the one k-point and the mesh by 23% of the larger, so the other methods' values may be rough too."], "structure_in_HSE06": {"in_words": "One N lies on a 4-fold site of Ge, with 3 Ge at 2.10 Å and 1 Sn at 2.26 Å. One Sn lies 0.32 Å from a 4-fold site of Ge, with 1 N at 2.26 Å and 3 Ge at 2.63 Å. Those two atoms are 2.26 Å apart.", "atoms_as_element_x_y_z_spin": ["N 0.65 0.65 -0.65 0.07", "Sn -0.65 -0.65 0.65 0.06", "Ge -0.64 1.82 -1.82 0.09", "Ge 1.82 -0.64 -1.82 0.09", "Ge 1.82 1.82 0.64 0.09", "Ge -2.26 -2.26 -0.66 0.01", "Ge -2.26 0.66 2.26 0.01", "Ge 0.66 -2.26 2.26 0.01"]}, "spin_on_all_atoms_by_element": {"HSE06": {"Ge": 0.87, "N": 0.07, "Sn": 0.06}, "DD-PBE0": {"Ge": 0.89, "N": 0.07, "Sn": 0.04}, "r²SCAN": {"Ge": 0.88, "N": 0.07, "Sn": 0.05}, "PBEsol": {"Ge": 0.9, "N": 0.06, "Sn": 0.04}, "PBEsol on the mesh": {"Ge": 0.88, "N": 0.07, "Sn": 0.05}}, "isotopes": {"¹⁴N": {"I": "1", "γ/2π_MHz/T": 3.078, "Q_barn": 0.02044, "natural_abundance_percent": 99.632, "tests_on_radicals": {"with s-like spin": {"all_electron_a_in_HSE06_MHz": 127, "VASP's_error_percent": {"HSE06": 2, "r²SCAN": 13, "PBEsol": 5}}, "with pure p spin": {"all_electron_a_in_HSE06_MHz": 26.2, "VASP's_error_percent": {"HSE06": 6, "r²SCAN": 67, "PBEsol": 22}}, "VASP's_error_in_b_in_HSE06_percent": 3}}, "¹¹⁹Sn": {"I": "1/2", "γ/2π_MHz/T": -15.966, "natural_abundance_percent": 8.59, "tests_on_radicals": {"with s-like spin": {"all_electron_a_in_HSE06_MHz": -4108, "VASP's_error_percent": {"HSE06": -2, "r²SCAN": -3, "PBEsol": 4}}, "with pure p spin": {"all_electron_a_in_HSE06_MHz": -1134, "VASP's_error_percent": {"HSE06": -9, "r²SCAN": -22, "PBEsol": 8}}, "VASP's_error_in_b_in_HSE06_percent": 0}}, "⁷³Ge": {"I": "9/2", "γ/2π_MHz/T": -1.49, "Q_barn": -0.19, "natural_abundance_percent": 7.73, "tests_on_radicals": {"with s-like spin": {"all_electron_a_in_HSE06_MHz": -209, "VASP's_error_percent": {"HSE06": 1, "r²SCAN": -2, "PBEsol": 1}}, "with pure p spin": {"all_electron_a_in_HSE06_MHz": -60.2, "VASP's_error_percent": {"HSE06": -3, "r²SCAN": -14, "PBEsol": 0}}, "VASP's_error_in_b_in_HSE06_percent": 1}}}, "about_the_shells": "No symmetry was imposed on the runs. The approximate point group has those of the crystal's operations that keep the nearby atoms within 0.07 Å (0.2 Å in a flexible network, if its bonds match), and the main spins and their couplings within 15%, in HSE06 or on a mesh if one was run. Spins and tensors are averaged over it, since the supercell and its k-point often have less symmetry than the defect. Where they split like nuclei by more than that, the group found is too low. A shell is the nuclei of one element that lie about as far from the defect's middle and whose principal values match within about 5% of the largest, by symmetry or by chance. Its values are their mean, and its place, neighbours and axis are those of one of them. Only the defect's own atoms, those with the most spin and the most strongly coupled are given, and none that lies nearly as close to the defect's image in the next cell. The values are for one frozen structure, whose spin can be gathered on fewer atoms than ESR finds. A real centre that hops or tunnels between like distortions shows their average, and one on another of the host's sites may differ.", "approximate_point_group": "C3v", "shells": [{"nucleus": "¹⁴N", "count": 1, "role": "the defect's own", "place_Å": "0.65 0.65 -0.65", "from_the_nearest_atom_with_the_most_spin_Å": 2.1, "neighbours": "3 Ge at 2.10 Å and 1 Sn at 2.26 Å", "spin_on_each_atom": {"HSE06": 0.072, "DD-PBE0": 0.067, "r²SCAN": 0.074, "PBEsol": 0.064, "PBEsol on the mesh": 0.066}, "spin_in_its_sphere_in_HSE06": {"s": 0.056, "p": -0.009}, "isotropic_a_MHz": {"HSE06": 191, "DD-PBE0": 151, "r²SCAN": 171, "PBEsol": 128, "PBEsol on the mesh": 127}, "core's_part_of_a_in_HSE06_MHz": 5.74, "axial_b_MHz": {"HSE06": 0.53, "DD-PBE0": 0.35, "r²SCAN": 0.48, "PBEsol": 0.24, "PBEsol on the mesh": 0.08}, "principal_values_in_HSE06_MHz": [192, 190, 190], "quadrupole_coupling_eQVzz/h_MHz": {"HSE06": -0.58, "DD-PBE0": -0.46, "r²SCAN": -0.57, "PBEsol": -0.38, "PBEsol on the mesh": -0.68}, "η_in_HSE06": 0.0}, {"nucleus": "¹¹⁹Sn", "count": 1, "role": "the defect's own", "caution": "Some of these results are doubtful; see the notes after them.", "place_Å": "-0.65 -0.65 0.65", "from_the_nearest_atom_with_the_most_spin_Å": 3.5, "neighbours": "1 N at 2.26 Å and 3 Ge at 2.63 Å", "spin_on_each_atom": {"HSE06": 0.058, "DD-PBE0": 0.045, "r²SCAN": 0.049, "PBEsol": 0.037, "PBEsol on the mesh": 0.053}, "spin_in_its_sphere_in_HSE06": {"s": 0.003, "p": 0.025, "d": 0.001, "f": 0.001}, "isotropic_a_MHz": {"HSE06": -92.3, "DD-PBE0": -10.1, "r²SCAN": -27.4, "PBEsol on the mesh": -413}, "axial_b_MHz": {"HSE06": -40.6, "DD-PBE0": -32.9, "r²SCAN": -34.7, "PBEsol": -27.8, "PBEsol on the mesh": -33.0}, "principal_values_in_HSE06_MHz": [-174, -51.7, -51.7], "axis_of_b_in_HSE06": "0.58 0.58 -0.58", "notes_on_the_results": {"caution": ["Between the one k-point and the mesh, PBEsol differs by over a third in this shell's largest hyperfine coupling, so every method is rough there."]}}, {"nucleus": "⁷³Ge", "count": 3, "role": "the one with the most spin in HSE06", "place_Å": "1.82 1.82 0.64", "neighbours": "1 N at 2.10 Å and 3 Ge at 2.49 to 2.50 Å", "spin_on_each_atom": {"HSE06": 0.091, "DD-PBE0": 0.076, "r²SCAN": 0.085, "PBEsol": 0.065, "PBEsol on the mesh": 0.059}, "spin_in_its_sphere_in_HSE06": {"s": 0.015, "p": 0.032, "d": 0.001}, "isotropic_a_MHz": {"HSE06": -56.1, "DD-PBE0": -49.2, "r²SCAN": -56.4, "PBEsol": -43.5, "PBEsol on the mesh": -32.8}, "axial_b_MHz": {"HSE06": -3.17, "DD-PBE0": -2.64, "r²SCAN": -2.89, "PBEsol": -2.26, "PBEsol on the mesh": -1.97}, "principal_values_in_HSE06_MHz": [-62.4, -53.0, -52.8], "axis_of_b_in_HSE06": "0.64 0.64 0.43"}, {"nucleus": "⁷³Ge", "count": 6, "caution": "Some of these results are doubtful; see the notes after them.", "place_Å": "1.98 4.77 3.62", "from_the_nearest_atom_with_the_most_spin_Å": 4.19, "neighbours": "4 Ge at 2.45 to 2.48 Å", "spin_on_each_atom": {"HSE06": 0.016, "DD-PBE0": 0.015, "r²SCAN": 0.016, "PBEsol": 0.015, "PBEsol on the mesh": 0.011}, "spin_in_its_sphere_in_HSE06": {"s": 0.004, "p": 0.005}, "isotropic_a_MHz": {"HSE06": -16.2, "DD-PBE0": -15.8, "r²SCAN": -16.3, "PBEsol": -15.3, "PBEsol on the mesh": -9.14}, "axial_b_MHz": {"HSE06": -0.64, "DD-PBE0": -0.56, "r²SCAN": -0.67, "PBEsol": -0.49, "PBEsol on the mesh": -0.4}, "principal_values_in_HSE06_MHz": [-17.4, -15.7, -15.3], "axis_of_b_in_HSE06": "0.79 0.54 0.28", "notes_on_the_results": {"caution": ["Between the one k-point and the mesh, PBEsol differs by over a third in this shell's largest hyperfine coupling, so every method is rough there."]}}, {"nucleus": "⁷³Ge", "count": 6, "place_Å": "0.58 -5.06 -6.21", "from_the_nearest_atom_with_the_most_spin_Å": 6.35, "neighbours": "4 Ge at 2.45 to 2.47 Å", "spin_on_each_atom": {"HSE06": 0.01, "DD-PBE0": 0.01, "r²SCAN": 0.011, "PBEsol": 0.011, "PBEsol on the mesh": 0.009}, "spin_in_its_sphere_in_HSE06": {"s": 0.003, "p": 0.003}, "isotropic_a_MHz": {"HSE06": -12.2, "DD-PBE0": -13.0, "r²SCAN": -12.8, "PBEsol": -13.2, "PBEsol on the mesh": -9.3}, "axial_b_MHz": {"HSE06": -0.36, "DD-PBE0": -0.34, "r²SCAN": -0.4, "PBEsol": -0.32, "PBEsol on the mesh": -0.19}, "principal_values_in_HSE06_MHz": [-12.9, -12.0, -11.8], "axis_of_b_in_HSE06": "0.83 0.54 0.14"}, {"nucleus": "⁷³Ge", "count": 6, "caution": "Some of these results are doubtful; see the notes after them.", "place_Å": "0.56 -2.18 -3.33", "from_the_nearest_atom_with_the_most_spin_Å": 2.5, "neighbours": "4 Ge at 2.44 to 2.50 Å", "spin_on_each_atom": {"HSE06": 0.02, "DD-PBE0": 0.018, "r²SCAN": 0.018, "PBEsol": 0.017, "PBEsol on the mesh": 0.014}, "spin_in_its_sphere_in_HSE06": {"s": 0.002, "p": 0.004, "d": 0.001}, "isotropic_a_MHz": {"HSE06": -9.29, "DD-PBE0": -9.41, "r²SCAN": -9.6, "PBEsol": -9.05, "PBEsol on the mesh": -4.75}, "axial_b_MHz": {"HSE06": -0.65, "DD-PBE0": -0.57, "r²SCAN": -0.68, "PBEsol": -0.49, "PBEsol on the mesh": -0.38}, "principal_values_in_HSE06_MHz": [-10.6, -8.9, -8.36], "axis_of_b_in_HSE06": "0.82 0.49 0.29", "notes_on_the_results": {"caution": ["Between the one k-point and the mesh, PBEsol differs by over a third in this shell's largest hyperfine coupling, so every method is rough there."]}}, {"nucleus": "⁷³Ge", "count": 6, "caution": "Some of these results are doubtful; see the notes after them.", "place_Å": "1.99 7.64 6.49", "from_the_nearest_atom_with_the_most_spin_Å": 8.25, "neighbours": "4 Ge at 2.45 to 2.46 Å", "spin_on_each_atom": {"HSE06": 0.007, "DD-PBE0": 0.007, "r²SCAN": 0.007, "PBEsol": 0.008, "PBEsol on the mesh": 0.007}, "spin_in_its_sphere_in_HSE06": {"s": 0.002, "p": 0.001}, "isotropic_a_MHz": {"HSE06": -8.93, "DD-PBE0": -10.1, "r²SCAN": -9.77, "PBEsol": -10.5, "PBEsol on the mesh": -6.86}, "axial_b_MHz": {"HSE06": -0.21, "DD-PBE0": -0.22, "r²SCAN": -0.25, "PBEsol": -0.21, "PBEsol on the mesh": -0.1}, "principal_values_in_HSE06_MHz": [-9.35, -8.81, -8.62], "axis_of_b_in_HSE06": "0.87 0.48 -0.13", "notes_on_the_results": {"caution": ["Between the one k-point and the mesh, PBEsol differs by over a third in this shell's largest hyperfine coupling, so every method is rough there."]}}, {"nucleus": "⁷³Ge", "count": 3, "caution": "Some of these results are doubtful; see the notes after them.", "place_Å": "4.81 4.81 6.50", "from_the_nearest_atom_with_the_most_spin_Å": 7.22, "neighbours": "4 Ge at 2.45 Å", "spin_on_each_atom": {"HSE06": 0.003, "DD-PBE0": 0.004, "r²SCAN": 0.004, "PBEsol": 0.004, "PBEsol on the mesh": 0.003}, "spin_in_its_sphere_in_HSE06": {"s": 0.001, "p": 0.001}, "isotropic_a_MHz": {"HSE06": -4.08, "DD-PBE0": -5.08, "r²SCAN": -4.52, "PBEsol": -5.62, "PBEsol on the mesh": -3.15}, "axial_b_MHz": {"HSE06": -0.12, "DD-PBE0": -0.14, "r²SCAN": -0.15, "PBEsol": -0.15, "PBEsol on the mesh": -0.06}, "principal_values_in_HSE06_MHz": [-4.32, -3.99, -3.94], "axis_of_b_in_HSE06": "0.68 0.68 -0.28", "notes_on_the_results": {"caution": ["Between the one k-point and the mesh, PBEsol differs by over a third in this shell's largest hyperfine coupling, so every method is rough there."]}}], "agreement_between_methods": {"about": "Each is against HSE06. The overlap is 1 − Σ|s − s′|/Σ(|s| + |s′|) over all atoms, and is 1 where their spins are the same. The counts and the mean are over the shells above that have a principal value of 5 MHz or more in HSE06, and the mean is of the changes' sizes, in the principal value whose axis lies nearest to that of HSE06's largest.", "DD-PBE0": {"overlap_of_the_atoms'_spins": 0.91, "shells_with_the_same_sign_of_a": "7 of 7", "same_strongest_shell": true, "mean_change_in_the_largest_principal_value_percent": 16}, "r²SCAN": {"overlap_of_the_atoms'_spins": 0.95, "shells_with_the_same_sign_of_a": "7 of 7", "same_strongest_shell": true, "mean_change_in_the_largest_principal_value_percent": 11}, "PBEsol": {"overlap_of_the_atoms'_spins": 0.85, "shells_with_the_same_sign_of_a": "6 of 7", "same_strongest_shell": true, "mean_change_in_the_largest_principal_value_percent": 24}}, "host_crystal": {"space_group": "Fd-3m", "primitive_cell_Å": ["0.0000 2.8289 -2.8289", "-2.8285 -2.8288 0.0000", "0.0000 2.8289 2.8289"], "supercell_matrix": [[3, 6, 3], [3, 0, 3], [3, 0, -3]], "nearest_image_Å": 17}, "run_times": ["a rough start in PBEsol or PBEsol+U, an HSE06 relaxation, and the couplings in HSE06 and then in the three other methods, and in PBEsol on a mesh, in VASP (216 atoms): 17,621 s on 32 vCPUs (AMD EPYC)."]}